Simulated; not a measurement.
{"formula": "Na2Zn2TeO6", "space_group": "C2/m", "property": "spin–orbit splittings at the band edges", "method": {"name": "r²SCAN with spin–orbit coupling", "program": "dft", "known_error": "In our tests on 11 semiconductors with no atom heavier than tellurium, r²SCAN's split-off energies were typically 5% under the measured ones (in Carrier and Wei, arXiv:cond-mat/0403409), while its gaps are usually too narrow, and its spin splittings have had only one test against measurement (Sakano et al., arXiv:1205.3005)."}, "notes": ["The bands, and so the gap, were made self-consistent with spin–orbit coupling, with no atom moved.", "The crystal has an inversion, which with time reversal keeps every level twofold, so no band's spins are split.", "Coordinates of k are in the reciprocal axes of the conventional cell.", "The remaining notes are on the crystal's structure and ground state.", "The gap in r²SCAN is typically 20 to 30% too narrow, by our tests."], "structure": {"cell": {"a": 5.393, "b": 9.011, "c": 5.789, "beta": 110.18}, "sites": [["Na", "4g", 0, 0.1791, 0], ["Zn", "4h", 0, 0.3362, 0.5], ["Te", "2c", 0, 0, 0.5], ["O", "4i", 0.2326, 0, 0.3078], ["O", "8j", 0.2172, 0.1568, 0.7]], "relaxed_in": "r²SCAN", "starting_structure": "a calculated one, made by putting other elements into a structure from the Materials Project or the Crystallography Open Database and relaxing it with the learned potential PET-OMat"}, "values": {"r²SCAN_gap_without_the_coupling_eV": 2.69, "r²SCAN_gap_with_the_coupling_eV": 2.69, "valence_top_at": "near k = (0.11, 1, −0.08)", "conduction_bottom_at": "Γ", "valence_spin_splitting_meV": 0, "valence_spin_splitting_coefficient_α_eV_Å": 0, "conduction_spin_splitting_meV": 0, "conduction_spin_splitting_coefficient_α_eV_Å": 0}, "ground_state": {"method": "r²SCAN", "program": "dft", "energy_above_hull_meV_per_atom": 0, "magnetic_order": "none"}, "notes_on_the_results": {"notes": ["Without the coupling, neither edge is a threefold level that lies clear of the other bands, so no split-off energy is given."]}, "run_times": {"this_property": ["r²SCAN+SOC single point with band energies (11 atoms, 84 k-points, with a search for the band edges over many further k-points): 16 s on 16 vCPUs (Intel Xeon)."]}}